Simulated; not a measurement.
{"film": "densified amorphous SiO₂", "guest": "Ir", "method": "Plane-wave PAW DFT in our DFT code, at Γ, in fixed periodic cells with one added atom of the guest. Many starts were proposed by a learned potential, and r²SCAN found every structure here, with a cutoff of 330 eV, coarse grids and a held total spin. Energies are single points at those structures, with a free spin and the program's search for lower electronic states, in r²SCAN, r²SCAN+rVV10 and PBEsol at 570 eV, and in HSE06 and DD-PBE0 at 510 eV. (The cutoffs are smooth, and the program's warnings quote their upper ends, 10% higher.) Another method may prefer another site, spin or path than r²SCAN's. DD-PBE0 is PBE0 with 1/ε∞ of exact exchange, here 0.43. A full shell with a wide gap was tested for a magnetic state only in r²SCAN. There is no spin–orbit coupling, and no thermal or zero-point term. A cell's highest filled and lowest empty Kohn–Sham levels are given where they lie at the guest, shifted for its images, which can put them outside the gap.", "cells": "The film is modelled by 5 periodic cells, with no surface, which were chosen from 12 for a low energy and a wide gap. Each was built from chosen groups, with no dangling bond, by Wooten, Winer and Weaire's bond switching on our own rough springs, at a chosen 2.7 g/cm³, so its chemistry is assumed, and a deposited film has more defects. The learned potential PET-MAD-S 1.6 then relaxed each, with or without a brief anneal, and kept whichever of 40 or more local disturbances lowered it, and r²SCAN+rVV10 relaxed it to zero stress. This record uses 2 of them.", "check_against_measurements": "We found no measured energy of solution or charge level to check these against. Ten ions' bonds in silica, two silicate glasses and As₂Se₃ were a mean of 3.7% from those in X-ray absorption, and mostly too long, which missed our mark of 3%. The measured ions have compensating charges nearby, which these lack, and six are in a glass of another composition.", "known_errors": "Cells scatter by a median 0.14 eV, and in 10 trials another seed's first search moved the stablest energy by a mean of 0.15 eV (each about 6% of a typical one), and at worst by 0.65 eV. In cells four times as large, 9 energies at charge +1 moved by a mean of 0.02 eV (about 1%), 16 at +2 by 0.10 eV (2%), and 10 at higher charges by 0.25 eV (5%), and at worst by 0.53 eV. About a tenth of charged sites have a potential that is centred away from the guest, and can be further off. VASP's r²SCAN, at the same structures, differed from 21 energies of solution by a mean of 0.04 eV (1.5%). A search twice as hard found a site over 0.1 eV lower for 16 of 81 charges, and ended that much higher for 3. Real films have rarer and deeper sites, and other defects, than a few small cells do, and their density may differ.", "film_alone": {"atoms_in_a_cell": {"Si": 40, "O": 80}, "density_g_per_cm3": 2.57, "r²SCAN_permittivity_at_Γ_as_a_median_of_three_cells": {"static": 4.32, "optical": 2.33}, "gap_at_Γ_eV": {"r²SCAN": 6.37, "r²SCAN+rVV10": 6.26, "PBEsol": 5.62, "HSE06": 7.54, "DD-PBE0": 10.23}}, "definitions": "An energy of solution is that of moving one atom from its own crystal (fcc Ir, relaxed in each semilocal method on a dense mesh), or from the vacuum, to the lowest site found in a cell. Any electrons go to or from the middle of that method's gap. A real contact sets another Fermi level, and each eV higher adds the charge × 1 eV, so a negative energy needn't mean that the metal dissolves. A charge is the whole cell's, and needn't be the guest's oxidation state. Its images are corrected by Kumagai and Oba's scheme. Charges from −1 to +3 were tried. A learned potential relaxed over 100 starts in a cell, in its voids and its bonds, and at each charge r²SCAN relaxed the lowest few and some others. The guest replaces no atom, so a slow reaction with the film could end lower. A charge has values only if r²SCAN leaves no loose electron, hole or spin in the film in at least half of the cells, though the film's own bonds may take up or give a pair of electrons. A level under 0 or over the gap lies in a band. Two of the film's atoms count as bonded up to 0.33 Å over their covalent radii's sum, unless both are Si, Ge, B or P and they share two or more N, O or C neighbours. A bond is listed as broken or made only if their distance also changes by over 0.5 Å, and a metal's contacts with metals, Si or Ge aren't listed.", "stablest_charge_at_mid-gap": {"r²SCAN": "0", "r²SCAN+rVV10": "0", "PBEsol": "0", "HSE06": "0", "DD-PBE0": "0"}, "its_mean_energy_of_solution_eV": {"from_its_crystal": {"r²SCAN": 4.77, "r²SCAN+rVV10": 4.79, "PBEsol": 5.24}, "from_the_free_atom": {"r²SCAN": -2.34, "r²SCAN+rVV10": -2.79, "PBEsol": -3.13, "HSE06": -1.74, "DD-PBE0": -1.48}}, "references'_moments_μB": {"the_free_atom": 3.0}, "mean_charge_levels_over_the_valence_edge_eV": {"r²SCAN": {"+3/+2": 0.07, "+2/+1": 1.65, "+1/0": 2.3, "0/−1": 3.94}, "r²SCAN+rVV10": {"+3/+2": 0.11, "+2/+1": 1.66, "+1/0": 2.3, "0/−1": 3.93}, "PBEsol": {"+3/+2": 0.24, "+2/+1": 1.38, "+1/0": 2.0, "0/−1": 3.1}, "HSE06": {"+3/+2": 0.84, "+2/+1": 2.69, "+1/0": 3.13, "0/−1": 4.83}, "DD-PBE0": {"+3/+2": 2.22, "+2/+1": 4.37, "+1/0": 4.71, "0/−1": 6.76}}, "methods_agree_on": {"the_stablest_charge": true, "the_sign_from_its_crystal": true, "the_sign_from_the_free_atom": true}, "by_charge": {"−1": {"mean_from_its_crystal_eV": {"r²SCAN": 5.52, "r²SCAN+rVV10": 5.59, "PBEsol": 5.53}, "mean_from_the_free_atom_eV": {"r²SCAN": -1.59, "r²SCAN+rVV10": -1.99, "PBEsol": -2.84, "HSE06": -0.68, "DD-PBE0": 0.16}, "r²SCAN_lowest_sites": {"cell 1": {"from_its_crystal_eV": 5.61, "charge_correction_in_that_eV": 0.39, "film's_bonds_changed": {"broken": {"Si–O": 1}}, "neighbours_Å": "O 1.95, O 2.06, Si 2.22, Si 2.25", "guest's_Bader_charge_e": -0.78, "cell's_moment_μB": 0, "highest_filled_level": {"over_the_film's_valence_edge_eV": 3.9, "share_on_the_guest": 0.69}, "atoms_within_3.6_Å_of_the_guest_xyz": "O 0.52 -0.88 1.66; O -0.51 1.36 -1.45; Si 0.64 -1.83 -1.09; Si -1.98 0.21 -1.06; O -1.63 1.58 1.76; Si -0.61 -1.73 2.40; O -2.96 -0.77 -0.14; O 3.04 0.45 0.19; O 2.18 -1.49 -1.59; Si 0.50 1.81 -2.59; O -2.09 -1.07 2.31; O -0.20 -2.29 -2.42; O 0.84 -3.23 -0.24; O -2.13 -0.44 -2.57; O -2.95 1.54 -0.97; Si 3.37 -0.86 -0.73; Si -2.60 0.45 2.44"}, "cell 2": {"from_its_crystal_eV": 5.42, "charge_correction_in_that_eV": 0.37, "film's_bonds_changed": {"broken": {"Si–O": 2}, "made": {"Si–O": 1}}, "neighbours_Å": "O 1.93, O 2.19, Si 2.24, Si 2.24", "guest's_Bader_charge_e": -0.79, "cell's_moment_μB": 0, "highest_filled_level": {"over_the_film's_valence_edge_eV": 3.17, "share_on_the_guest": 0.64}, "lowest_empty_level": {"over_the_film's_valence_edge_eV": 6.54, "share_on_the_guest": 0.42}, "atoms_within_3.6_Å_of_the_guest_xyz": "O 0.28 -0.45 1.86; O -0.37 0.07 -2.16; Si -1.76 0.39 -1.33; Si 0.01 2.24 0.03; Si 1.14 1.05 -2.18; O 1.56 -2.19 -0.67; O 0.19 2.44 -1.57; O -2.73 -0.94 -1.28; Si 0.14 0.47 3.15; O -1.42 2.83 0.65; O 1.98 -0.41 -2.53; O 2.53 1.68 -1.46; O 1.18 3.11 0.81; O -0.56 1.92 2.92; O -2.60 1.68 -1.82; Si 2.62 -1.66 -1.83"}}}, "0": {"mean_from_its_crystal_eV": {"r²SCAN": 4.77, "r²SCAN+rVV10": 4.79, "PBEsol": 5.24}, "mean_from_the_free_atom_eV": {"r²SCAN": -2.34, "r²SCAN+rVV10": -2.79, "PBEsol": -3.13, "HSE06": -1.74, "DD-PBE0": -1.48}, "r²SCAN_lowest_sites": {"cell 1": {"from_its_crystal_eV": 4.81, "film's_bonds_changed": {"broken": {"Si–O": 1}}, "neighbours_Å": "O 1.94, Si 2.25, O 2.37, O 2.42, O 2.56", "guest's_Bader_charge_e": -0.05, "cell's_moment_μB": 1.0, "guest's_Hirshfeld_moment_μB": 0.86, "highest_filled_level": {"over_the_film's_valence_edge_eV": 2.91, "share_on_the_guest": 0.73}, "lowest_empty_level": {"over_the_film's_valence_edge_eV": 4.43, "share_on_the_guest": 0.77}, "atoms_within_3.6_Å_of_the_guest_xyz": "O -0.21 0.41 -1.89; Si 2.12 -0.69 0.25; O -2.25 0.72 0.22; O -1.00 -0.31 2.18; O 1.04 2.15 0.93; Si -2.53 -0.07 1.62; Si 0.94 0.20 -2.98; O 2.74 0.23 1.52; O -1.00 3.01 -0.48; O 2.25 -2.26 0.66; O -1.22 -3.09 0.34; Si -2.41 2.32 -0.16; Si 0.51 3.36 -0.05; Si 2.43 1.79 1.73; O 1.15 -1.23 3.07; O 3.39 -0.48 -0.82; O 1.50 -1.33 -2.92"}, "cell 2": {"from_its_crystal_eV": 4.72, "film's_bonds_changed": {"broken": {"Si–O": 1}}, "neighbours_Å": "O 1.92, O 2.09, Si 2.18, O 2.59", "guest's_Bader_charge_e": -0.15, "cell's_moment_μB": 1.0, "guest's_Hirshfeld_moment_μB": 0.84, "highest_filled_level": {"over_the_film's_valence_edge_eV": 2.75, "share_on_the_guest": 0.62}, "lowest_empty_level": {"over_the_film's_valence_edge_eV": 4.11, "share_on_the_guest": 0.77}, "atoms_within_3.6_Å_of_the_guest_xyz": "O 0.41 0.42 1.83; O -0.56 0.02 -2.01; Si 2.06 -0.05 -0.69; O -2.46 -0.75 -0.28; Si -2.05 -0.71 -1.82; Si 0.17 1.97 2.14; O 2.03 0.03 -2.36; O 2.90 1.28 -0.24; O 2.82 -1.47 -0.43; Si 0.68 -0.20 -3.16; O 0.89 3.05 1.14; O -2.53 -0.44 2.20; O -0.70 3.27 -0.92; O -1.45 2.32 2.22"}}}, "+1": {"mean_from_its_crystal_eV": {"r²SCAN": 5.65, "r²SCAN+rVV10": 5.62, "PBEsol": 6.05}, "mean_from_the_free_atom_eV": {"r²SCAN": -1.46, "r²SCAN+rVV10": -1.95, "PBEsol": -2.32, "HSE06": -1.11, "DD-PBE0": -1.07}, "r²SCAN_lowest_sites": {"cell 1": {"from_its_crystal_eV": 5.71, "charge_correction_in_that_eV": 0.36, "film's_bonds_changed": {"broken": {"Si–O": 1}}, "neighbours_Å": "O 1.87, O 2.26, Si 2.30, O 2.39, O 2.45", "guest's_Bader_charge_e": 0.42, "cell's_moment_μB": 2.0, "guest's_Hirshfeld_moment_μB": 1.53, "highest_filled_level": {"over_the_film's_valence_edge_eV": 0.55, "share_on_the_guest": 0.63}, "lowest_empty_level": {"over_the_film's_valence_edge_eV": 1.74, "share_on_the_guest": 0.68}, "atoms_within_3.6_Å_of_the_guest_xyz": "O -0.02 0.43 -1.82; O -0.95 -0.32 2.02; Si 2.18 -0.68 0.23; O -2.26 0.75 0.16; O 1.02 2.10 0.75; Si -2.54 -0.03 1.56; O 2.73 0.26 1.48; O -1.18 -2.92 0.24; O 2.21 -2.25 0.60; O -1.01 3.00 -0.59; Si 1.04 0.22 -3.06; Si -2.44 2.36 -0.22; Si 0.49 3.38 -0.17; O 1.17 -1.21 2.99; Si 2.41 1.83 1.64; O 3.37 -0.43 -0.88; Si -0.40 -1.34 3.24"}, "cell 2": {"from_its_crystal_eV": 5.59, "charge_correction_in_that_eV": 0.34, "film's_bonds_changed": {"broken": {"Si–O": 1}}, "neighbours_Å": "O 1.84, O 2.07, Si 2.29, O 2.38", "guest's_Bader_charge_e": 0.36, "cell's_moment_μB": 2.0, "guest's_Hirshfeld_moment_μB": 1.46, "highest_filled_level": {"over_the_film's_valence_edge_eV": 0.52, "share_on_the_guest": 0.79}, "lowest_empty_level": {"over_the_film's_valence_edge_eV": 1.84, "share_on_the_guest": 0.64}, "atoms_within_3.6_Å_of_the_guest_xyz": "O 0.50 0.42 1.72; O -0.50 -0.08 -2.01; Si 2.16 -0.16 -0.74; O -2.24 -0.75 -0.28; Si -2.02 -0.81 -1.87; Si 0.25 1.99 2.16; O 2.06 -0.12 -2.37; O 2.92 1.18 -0.27; O 2.79 -1.59 -0.36; Si 0.71 -0.31 -3.21; O -2.43 -0.52 2.19; O -0.56 3.17 -0.93; O 0.99 3.02 1.15; O -1.36 2.23 2.22; Si -3.38 -0.43 0.90"}}}, "+2": {"mean_from_its_crystal_eV": {"r²SCAN": 7.19, "r²SCAN+rVV10": 7.09, "PBEsol": 7.49}, "mean_from_the_free_atom_eV": {"r²SCAN": 0.08, "r²SCAN+rVV10": -0.48, "PBEsol": -0.89, "HSE06": -0.03, "DD-PBE0": -0.33}, "r²SCAN_lowest_sites": {"cell 1": {"from_its_crystal_eV": 7.43, "charge_correction_in_that_eV": 1.44, "film's_bonds_changed": "none", "neighbours_Å": "O 2.13, O 2.14, O 2.17, O 2.22, O 2.46", "guest's_Bader_charge_e": 1.11, "cell's_moment_μB": 1.0, "guest's_Hirshfeld_moment_μB": 0.85, "highest_filled_level": {"over_the_film's_valence_edge_eV": -0.41, "share_on_the_guest": 0.74}, "lowest_empty_level": {"over_the_film's_valence_edge_eV": 1.26, "share_on_the_guest": 0.78}, "atoms_within_3.6_Å_of_the_guest_xyz": "O 1.93 0.90 -0.04; O 0.90 -1.69 -0.94; O -0.90 1.55 1.23; O -1.89 -1.17 0.01; O 0.03 -2.00 1.43; Si -1.59 -1.72 1.55; Si 0.79 -2.91 0.28; Si 2.25 1.27 -1.70; O -0.53 -0.33 -3.13; Si -1.36 0.97 2.77; O -1.95 -0.51 2.53; O 1.01 1.59 -2.67; Si 2.05 -1.64 -2.19; Si 3.29 0.41 0.94; Si -1.17 3.19 0.78; O 2.76 -0.19 -2.18; O 3.10 -1.13 1.34"}, "cell 2": {"from_its_crystal_eV": 6.94, "charge_correction_in_that_eV": 1.3, "film's_bonds_changed": {"broken": {"Si–O": 2}, "made": {"Si–O": 2}}, "neighbours_Å": "O 2.02, O 2.12, O 2.17, O 2.28, O 2.65, O 2.65", "guest's_Bader_charge_e": 1.1, "cell's_moment_μB": 1.0, "guest's_Hirshfeld_moment_μB": 0.86, "highest_filled_level": {"over_the_film's_valence_edge_eV": 0.77, "share_on_the_guest": 0.69}, "lowest_empty_level": {"over_the_film's_valence_edge_eV": 2.44, "share_on_the_guest": 0.78}, "atoms_within_3.6_Å_of_the_guest_xyz": "O 1.54 -0.75 -1.06; O 0.69 -1.47 1.35; O -0.54 1.26 -1.69; O -1.73 0.72 1.29; O -1.77 -1.04 -1.67; O 1.77 0.72 1.84; O 2.05 1.75 -1.41; Si -1.74 0.38 -2.48; O -0.18 -2.96 -0.74; Si 1.89 -0.83 2.30; Si 2.69 0.24 -1.59; Si 0.34 -3.02 0.78; Si 0.76 2.17 -2.26; Si -2.77 -0.47 1.91; Si -1.10 -2.53 -2.00; Si -1.74 2.32 1.83; O -1.26 3.25 0.62"}}}, "+3": {"mean_from_its_crystal_eV": {"r²SCAN": 10.31, "r²SCAN+rVV10": 10.12, "PBEsol": 10.05}, "mean_from_the_free_atom_eV": {"r²SCAN": 3.2, "r²SCAN+rVV10": 2.54, "PBEsol": 1.68, "HSE06": 2.91, "DD-PBE0": 2.57}, "r²SCAN_lowest_sites": {"cell 1": {"from_its_crystal_eV": 10.82, "charge_correction_in_that_eV": 3.35, "film's_bonds_changed": "none", "neighbours_Å": "O 2.06, O 2.06, O 2.07, O 2.12, O 2.16, O 2.16", "guest's_Bader_charge_e": 1.47, "cell's_moment_μB": 0, "lowest_empty_level": {"over_the_film's_valence_edge_eV": 0.4, "share_on_the_guest": 0.61}, "atoms_within_3.6_Å_of_the_guest_xyz": "O -0.08 1.34 1.56; O -1.93 0.49 -0.52; O -0.09 -1.06 -1.77; O 1.83 -1.04 0.28; O -0.19 -1.60 1.44; O 0.54 1.41 -1.55; Si 0.37 0.23 -2.73; Si 1.06 -2.48 0.72; O -1.92 -2.18 -0.35; O 2.52 1.28 1.08; Si -0.77 -2.60 -1.41; Si -2.89 -0.95 -0.73; Si 1.46 1.61 2.25; Si 3.15 0.02 0.30; Si -1.53 1.34 2.48; Si -2.54 2.06 -0.14; O 0.43 -3.24 -0.57; O -1.72 -0.19 2.92; Si -1.36 -1.74 2.69; O -2.70 1.84 1.47"}, "cell 2": {"from_its_crystal_eV": 9.79, "charge_correction_in_that_eV": 3.06, "film's_bonds_changed": {"broken": {"Si–O": 2}, "made": {"Si–O": 2}}, "neighbours_Å": "O 1.99, O 2.08, O 2.12, O 2.17, O 2.28, O 2.34", "guest's_Bader_charge_e": 1.51, "cell's_moment_μB": 0, "highest_filled_level": {"over_the_film's_valence_edge_eV": -1.2, "share_on_the_guest": 0.53}, "lowest_empty_level": {"over_the_film's_valence_edge_eV": 0.51, "share_on_the_guest": 0.64}, "atoms_within_3.6_Å_of_the_guest_xyz": "O 1.49 -0.73 -1.10; O 0.58 -1.52 1.29; O -1.38 -0.86 -1.36; O -0.50 1.39 -1.59; O -1.75 0.69 1.28; O 1.54 0.66 1.64; Si -1.67 0.49 -2.38; Si 1.77 -0.87 2.28; O 2.07 1.76 -1.39; Si 2.67 0.25 -1.64; O -0.15 -3.07 -0.71; Si 0.31 -3.13 0.83; Si 0.81 2.27 -2.24; Si -1.06 -2.51 -1.90; Si -2.80 -0.50 1.91; Si -1.83 2.31 1.82; O -1.31 3.24 0.63"}}}}, "run_times": ["the guest's starting places, by geometry alone, 2 runs: 18 to 19 s each on 4 vCPUs (Intel Xeon).", "relaxations with a learned potential, and not DFT, 20 runs (121 atoms): 5 to 38 s each on one shared H100.", "relaxations at each charge, in r²SCAN at the searches' cutoff, in our DFT code, 2 runs (121 atoms): 209 to 251 s each on one H100.", "single points in r²SCAN, then r²SCAN+rVV10, then PBEsol, with the search for lower states, in our DFT code, 12 runs (120 to 121 atoms): 51 to 330 s each on 8 vCPUs (AMD EPYC, AMD EPYC 9755, Intel Xeon 6975P-C).", "single points in HSE06, then DD-PBE0, with the search for lower states, in our DFT code, 2 runs (120 atoms): 13 to 21 s each on one H200.", "single points in HSE06, then DD-PBE0, with the search for lower states, in our DFT code, 10 runs (121 atoms): 29 to 55 s each on one H100.", "relaxations of the film with the guest taken out, in r²SCAN at the searches' cutoff, in our DFT code, 2 runs (120 atoms): 292 to 398 s each on 4 vCPUs (AMD EPYC 9755).", "single points in r²SCAN, with the search for lower states, in our DFT code (120 atoms): 90 s on 8 vCPUs (AMD EPYC 9755).", "the free atom in r²SCAN, in our DFT code (1 atoms): 272 s on 8 vCPUs (AMD EPYC).", "the free atom in r²SCAN+rVV10, in our DFT code (1 atoms): 353 s on 8 vCPUs (AMD EPYC).", "the free atom in PBEsol, in our DFT code (1 atoms): 389 s on 8 vCPUs (AMD EPYC).", "the free atom in HSE06, in our DFT code (1 atoms): 138 s on 8 vCPUs (AMD EPYC).", "the free atom in DD-PBE0, in our DFT code (1 atoms): 109 s on 8 vCPUs (AMD EPYC).", "the guest's own crystal, relaxed in r²SCAN, in our DFT code (1 atoms): 13 s on 8 vCPUs (AMD EPYC).", "the guest's own crystal, relaxed in r²SCAN+rVV10, in our DFT code (1 atoms): 15 s on 8 vCPUs (AMD EPYC).", "the guest's own crystal, relaxed in PBEsol, in our DFT code (1 atoms): 10 s on 8 vCPUs (AMD EPYC)."]}